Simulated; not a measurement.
{"formula": "Y4Ni3Pd", "space_group": "Pm", "property": "relaxed structure and formation energy", "method": {"name": "r²SCAN", "program": "dft", "known_error": "On alloys and other crystals with few anions or none in our tests, it missed measured formation enthalpies by 0.05 eV per atom and volumes by 1.5% on average. Its competing phases and elements may have used any of our builds. Put on one zero, their energies agreed within 0.13 meV per atom in nine of ten, but about one magnetic run in fifty ended in another state."}, "notes": ["A learned potential took the relaxation's first steps, and DFT finished it. No distortion of lower symmetry was looked for, except any that an order of spins or orbitals brings, so the crystal may be unstable against one.", "The hull is built from a list of measured and predicted phases of these elements, in the same method. Most of those were relaxed by a learned potential and then loosely by DFT, which in a few left the potential's cell as it was.", "In our tests the cohesive energies of 22 transition metals missed by 0.4 eV per atom on average, and a compound carries its elements' errors in proportion.", "The states at the Fermi level are averaged over about 0.1 eV.", "A label such as Y1 counts that element's sites, in the structure's order.", "The formation energy is relative to hcp Y (ferromagnetic in r²SCAN, unlike the real metal; the moments lower that metal by about 40 meV per Y atom), ferromagnetic fcc Ni and fcc Pd (ferromagnetic in r²SCAN, unlike the real metal; the moments lower that metal by about 10 meV per Pd atom).", "Our list of phases has no other structure of this formula, so none was compared."], "structure": {"cell": {"a": 5.505, "b": 4.211, "c": 7.131, "beta": 90.02}, "sites": [["Y", "1a", 0, 0, 0], ["Y", "1a", 0.2348, 0, 0.5148], ["Y", "1b", 0.5016, 0.5, 0.1438], ["Y", "1b", 0.7268, 0.5, 0.6473], ["Ni", "1a", 0.4869, 0, 0.8631], ["Ni", "1a", 0.7261, 0, 0.3685], ["Ni", "1b", 0.2466, 0.5, 0.7953], ["Pd", "1b", 0.0006, 0.5, 0.2881]], "relaxed_in": "r²SCAN", "before_relaxation": {"source": "a calculated one from the Open Quantum Materials Database", "space_group": "Pm", "cell": {"a": 5.434, "b": 4.348, "c": 6.951, "beta": 90.23}, "sites": [["Y", "1a", 0, 0, 0], ["Y", "1a", 0.223, 0, 0.5134], ["Y", "1b", 0.5012, 0.5, 0.1378], ["Y", "1b", 0.7142, 0.5, 0.645], ["Ni", "1a", 0.4945, 0, 0.862], ["Ni", "1a", 0.7142, 0, 0.3646], ["Ni", "1b", 0.2242, 0.5, 0.7895], ["Pd", "1b", 0.0018, 0.5, 0.2871]]}}, "values": {"formation_energy_eV_per_atom": -0.498, "energy_above_hull_meV_per_atom": 13, "cohesive_energy_eV_per_atom": 4.82, "band_gap_eV": 0.0, "states_at_fermi_level_per_eV_per_atom": 0.75, "unenhanced_sommerfeld_coefficient_mJ_per_K2_per_mol_of_atoms": 1.76, "density_g_per_cm3": 6.41, "volume_Å3_per_atom": 20.66, "magnetic_order": "none", "dimensions_of_bonding": 3, "is_polar": true, "nearest_neighbours_Å": {"Ni–Ni": 2.53, "Ni–Pd": 2.65, "Y–Ni": 2.84}, "neighbours": {"Y1": "5 Ni at 2.85 to 3.03 Å, 2 Pd at 2.94 Å and 7 Y (4 at 3.61, 2 at 3.62 and 1 at 3.69 Å)", "Y2": "5 Ni (1 at 2.84, 3 at 2.90 and 1 at 2.99 Å), 2 Pd at 2.95 Å and 7 Y (2 at 3.56, 2 at 3.63 and 3 at 3.69 Å)", "Y3": "5 Ni (1 at 2.85, 2 at 2.91 and 2 at 2.92 Å), 2 Pd at 2.93 and 2.94 Å and 8 Y at 3.61 to 3.80 Å", "Y4": "6 Ni at 2.85 to 3.05 Å, 1 Pd at 2.97 Å and 6 Y (2 at 3.56, 2 at 3.61 and 2 at 3.63 Å)", "Ni1 and Ni3": "2 Ni at 2.53 Å (112° apart) and 7 Y at 2.84 to 3.05 Å", "Ni2": "2 Pd at 2.65 Å and 7 Y at 2.90 to 3.03 Å", "Pd": "2 Ni at 2.65 Å (105° apart) and 7 Y at 2.93 to 2.97 Å"}, "lowest_mixture_of_other_formulas": [{"formula": "YNi", "space_group": "Pnma", "share_of_atoms": 0.75, "formation_energy_eV_per_atom": -0.374, "structure_is_from": "the Materials Project"}, {"formula": "YPd", "space_group": "Cmcm", "share_of_atoms": 0.25, "formation_energy_eV_per_atom": -0.921, "structure_is_from": "the Materials Project"}], "energy_above_that_mixture_meV_per_atom": 13}, "notes_on_the_results": {"notes": ["The relaxed crystal is itself among the listed phases, one from OQMD.", "No lower state came from starting with parallel or opposed spins."]}, "run_times": {"relaxation_and_ground_state": ["The learned potential PET-OMat, first guess at the structure, which DFT may not use (8 atoms): 9 s on 4 vCPUs (AMD EPYC).", "r²SCAN single point, 12 runs (8 atoms): from 16 s (200 k-points, light settings) to 49 s (200 k-points, spin-polarised, light settings) on 4 vCPUs (AMD EPYC), summing to 6.8 min.", "r²SCAN single point (8 atoms, 540 k-points): 16 s on 16 vCPUs (AMD EPYC).", "r²SCAN relaxation (8 atoms, 240 k-points, 5 steps): 17 s on 16 vCPUs (AMD EPYC).", "r²SCAN single point with band energies (8 atoms, 280 k-points, bands at 365 k-points): 22 s on 16 vCPUs (AMD EPYC).", "Together these used 43 vCPU-minutes."]}}